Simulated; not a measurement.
{"formula": "MgGaAlTe2Se2", "space_group": "C2", "property": "second-order optical susceptibility", "method": {"name": "r²SCAN perturbation theory to third order, for the electrons at low frequency with the ions held, on the structure from r²SCAN+rVV10", "program": "The DFT code, with our own scripts for the figures over directions", "known_error": "In our tests on 17 crystals with gaps over 1.5 eV in r²SCAN, a main entry was typically 15% from the one measured with infrared light and at worst 3 times it, in NaNO₂, and small entries were far rougher."}, "notes": ["The response has local fields but no excitons, and keeps r²SCAN's own gap, which is about 2.1 eV on its k-mesh, though a mesh can miss the band edges.", "d is half of χ⁽²⁾, in Voigt's notation with x along a, y along b and z normal to both. Symmetry, and Kleinman's at low frequency, gives the entries that aren't listed, and all change sign in the inverted crystal.", "A powder's d is Kurtz and Perry's root mean square over orientations, which ignores phase matching. The largest d is a size, without its sign.", "The values leave out spin–orbit coupling.", "The remaining notes are on the crystal's structure and ground state.", "The gap in r²SCAN+rVV10 is typically 20 to 30% too narrow, by our tests.", "With spin–orbit coupling a gap in r²SCAN+rVV10 is usually too narrow, so it needn't be nearer the real one than the gap without."], "structure": {"cell": {"a": 8.348, "b": 11.104, "c": 5.912, "beta": 133.16}, "sites": [["Mg", "2a", 0, 0, 0], ["Ga", "2a", 0, 0.4888, 0], ["Al", "2b", 0, 0.7265, 0.5], ["Te", "4c", 0.2255, 0.3485, 0.4847], ["Se", "4c", 0.2275, 0.6212, 0.9876]], "relaxed_in": "r²SCAN+rVV10", "starting_structure": "a calculated one from the Open Quantum Materials Database"}, "values": {"powder_d_pm_per_V": 26.3, "largest_d_with_pump_and_harmonic_polarised_alike_pm_per_V": 39.3, "light_polarised_for_that_d": "at θ = 88° from z and φ = 36° from x", "d_pm_per_V": {"d16": 33.1, "d23": -28.5, "d22": 5.09, "d14": 2.17}, "refractive_indices_for_light_polarised": {"at θ = 68° from z and φ = 0° from x": 2.485, "at θ = 22° from z and φ = 180° from x": 2.52, "along b": 2.525}, "miller_ratio_pm_per_V": 0.177}, "ground_state": {"method": "r²SCAN+rVV10", "program": "dft", "energy_above_hull_meV_per_atom": 45, "magnetic_order": "none"}, "notes_on_the_results": {"notes": ["Miller's ratio is the powder's d over the cube of the mean linear susceptibility. The run bounds its own numerical error at 0.05 pm/V in an entry of d."]}, "run_times": {"this_property": ["r²SCAN DFPT Raman tensors and χ⁽²⁾ with their ground state (7 atoms, 4×4×4 k-mesh, 6×6×6 k-mesh for the density and further k-points of its own for the field's response): 7.0 min on 16 vCPUs (Intel Xeon)."]}}